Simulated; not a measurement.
{"formula": "MnS", "space_group": "F-43m", "property": "relaxed structure and ground state", "method": {"name": "BEEF-vdW", "program": "VASP 6.6.1", "in_general": "The crystal is relaxed with density functional theory in VASP, a plane-wave PAW code, using BEEF-vdW, a nonlocal van der Waals functional that was trained on molecules, solids and surfaces, with spin. DFT starts from a learned potential's guess (PET-MAD or PET-OMat) where that lies near the starting structure, and from the starting structure too where the guess goes far. A few collinear magnetic orders are tried wherever a moment survives, and the relaxation keeps the starting symmetry unless such an order lowers it. All this is at 0 K, for perfectly ordered crystals, without zero-point energy, spin–orbit coupling or a Hubbard U. VASP gives the energies, forces and stresses, and our own optimiser moves the atoms and the cell, with the stress corrected for the finite cutoff."}, "values": {"volume_Å3_per_atom": 21.57, "density_g_per_cm3": 3.35, "formation_energy_eV_per_atom": -0.819, "band_gap_eV": 1.53, "least_direct_gap_eV": 1.66, "magnetic_order": "antiferromagnetic", "net_spin_moment_μB_per_formula_unit": 0.0, "largest_atomic_spin_moment_μB": 4.02}, "structure": {"cell": {"a": 5.567}, "sites": [["Mn", "4a", 0, 0, 0], ["S", "4c", 0.25, 0.25, 0.25]], "relaxed_in": "BEEF-vdW", "starting_structure": "a measured one from the Crystallography Open Database", "before_relaxation": {"space_group": "F-43m", "cell": {"a": 5.6}, "sites": [["Mn", "4a", 0, 0, 0], ["S", "4c", 0.25, 0.25, 0.25]]}}, "measured": ["Measured at an unlisted temperature: a = 5.600 Å (Wyckoff, Crystal Structures, volume 1, 1963; COD 9008854). The relaxed volume is 1.8% smaller."], "notes_on_the_results": {"notes": ["Relaxed MnS: space group F-43m, 2 atoms in the primitive cell, 21.57 Å³ per atom, 3.35 g/cm³", "Neighbours: Mn has 4 S at 2.41 Å [MnS₄ tetrahedron]. S has 4 Mn at 2.41 Å. The shortest Mn–Mn distance is 3.94 Å.", "Formation energy: −0.819 eV per atom, from α-Mn (space group I-43m, taken as ferrimagnetic, unlike the real metal) and orthorhombic S₈ (space group Fddd).", "Magnetism: antiferromagnetic, with no net moment. Spins are opposed in 2/3 of the Mn–Mn pairs at 3.94 Å and in 1/3 at 5.57 Å. The moments within atomic spheres, whose radii are about 0.4 of each atom's shortest bond and so grow with it, are Mn ±4.02 μB.", "This is the lowest state found from five collinear starts. On the structure relaxed from parallel spins, rougher runs with fewer k-points give the states these energies in meV per Mn, by the share of Mn–Mn pairs that are opposed: this order (2/3 at 4.03 Å and 1/3 at 5.70 Å), −208; 2/3 at 4.03 Å and none at 5.70 Å, −205; 7/12 at 4.03 Å and half at 5.70 Å, −185; half at 4.03 Å and all at 5.70 Å, −159; parallel, 0. With each relaxed and with the full k-points, this state lies 245 meV per Mn below parallel spins.", "This order strains the crystal by up to 0.7%, which is averaged out in the structure above.", "Band gap (BEEF-vdW): 1.53 eV, indirect. The least direct gap is 1.66 eV. That is in the zone of the magnetic cell, which is 4 times as large as the crystal's primitive cell and folds its bands."]}, "run_times": {"this_calculation": ["VASP, BEEF-vdW single point, 13 runs (spin-polarised): from 16 s (2 atoms, 256 k-points, light settings) to 1.8 min (8 atoms, 128 k-points) on 16 vCPUs, summing to 9.5 min.", "The learned potential PET-OMat, finite-difference Hessian to precondition DFT's relaxation, 4 runs: from 9 s (2 atoms) to 9 s (4 atoms) on 4 vCPUs (AMD EPYC), summing to 36 s.", "VASP, BEEF-vdW relaxation, 4 runs (spin-polarised): from 43 s (2 atoms, 6×6×6 k-mesh, 3 steps) to 4.5 min (8 atoms, 32 k-points, 4 steps) on 16 vCPUs (AMD EPYC), summing to 9.2 min.", "VASP, BEEF-vdW single point with band energies (8 atoms, 128 k-points, bands at 50 k-points, spin-polarised): 3.1 min on 16 vCPUs (Intel Xeon).", "Together these used 5.9 vCPU-hours."]}}